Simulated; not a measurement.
{"formula": "NbV2W", "space_group": "Fm-3m", "property": "optical response and colour of a metal", "method": {"name": "r²SCAN", "program": "dft", "known_error": "In our tests on 21 metals, its reflectance near 633 nm missed the measured one by 4 percentage points in the median, but by 19 to 28 in copper, TiN and AuAl₂, and in an earlier test by 38 in VN."}, "notes": ["The spectrum is that of independent particles, without local fields or spin–orbit coupling. The free electrons' damping isn't calculated, but taken as 0.1 eV. The transitions between bands are smeared by 0.1 eV, and their lifetimes, which would smooth peaks and dips, are left out.", "A reflectance is a flat surface's at normal incidence, and the colour is that of its mirror reflection in daylight. They and ε are means over polarisations. The film is free-standing and has that mean ε, and the sunlight is AM1.5G. The sphere is far smaller than the wavelength, and a value for a range is a mean over photon energy. The dip is the lowest clear local minimum from 390 to 750 nm, and its place is only rough.", "The lowest plasmon is taken as the first energy at which ε₁ rises through zero with an ε₂ under 2, or under 5 if that zero is sharp. The strongest peak of energy loss can lie far higher. Over 8 eV ε₁ often grazes zero, so the plasmon can be many eV wide, and another zero could have counted. Its energy hasn't been tested against measurement."], "values": {"unscreened_plasma_energy_of_free_electrons_eV": 7.85, "lowest_plasmon_eV": 11.08, "interband_onset_eV": null, "reflectance_percent": {"450 nm": 56, "550 nm": 57, "633 nm": 55, "650 nm": 54}, "permittivity_at_633_nm": {"ε1": 5.4, "ε2": 26}, "dip_in_reflectance": {"wavelength_nm": 710, "reflectance_percent": 52}, "interband_ε2": {"0.5 eV": 34, "0.75 eV": 13, "1 eV": 11, "1.25 eV": 17, "1.5 eV": 17, "2 eV": 26, "3 eV": 22, "5 eV": 20}, "colour_CIELAB": {"L*": 80, "a*": -1, "b*": 1, "C*": 1}, "sunlight_absorbed_by_an_opaque_piece_percent": 35, "daylight_through_a_10_nm_film_percent": 16, "absorption_of_a_small_sphere_in_water_um2_per_um3": {"400 to 700 nm": 10, "700 to 1350 nm": 5.6}, "mean_interband_ε2_from_800_to_2500_nm": 16}, "structure": {"cell": {"a": 6.215}, "sites": [["Nb", "4a", 0, 0, 0], ["V", "8c", 0.25, 0.25, 0.25], ["W", "4b", 0.5, 0.5, 0.5]], "relaxed_in": "r²SCAN", "starting_structure": "a calculated one from the Alexandria database"}, "ground_state": {"method": "r²SCAN", "program": "dft", "energy_above_hull_meV_per_atom": 80, "magnetic_order": "none"}, "notes_on_the_results": {"notes": ["The mean ε₁ first rises through zero at 1.65 eV, but with an ε₂ of 19 that is too damped to count as a plasmon. The lowest zero that is sharp, or has little loss, is the plasmon at 11.08 eV.", "Up to 8 eV, the mean ε₂ of the transitions between bands has local peaks of 26 at 2.1 eV and 25 at 4.8 eV. It is already over 1 at 0.3 eV, the lowest energy that is looked at, so no onset is given. A clear window, in which it stays under 1 just above the plasmon, is looked for only where the plasmon lies under 5 eV.", "Between 0.5 and 5 eV, a small sphere of it in water absorbs with its most prominent peak at 4.24 eV, where its cross-section for each volume is 33 μm² per μm³ and ε is −2.7 + 14i. The sphere's plasmon needs ε₁ near −3.5 and a small ε₂."]}, "run_times": {"this_property": ["r²SCAN single point with independent-particle optics (4 atoms, 1,024 k-points, 67 bands, k·p interpolation between the k-points): 22 s on 4 vCPUs (AMD EPYC)."]}}